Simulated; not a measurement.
{"formula": "BiIn3Te2", "space_group": "I4/mmm", "property": "surface energy and work function", "of": {"face": "(0 0 1)", "termination": "Te, with In at 0.08 Å beneath it as cut"}, "method": {"name": "r²SCAN+rVV10 on a slab", "program": "dft", "known_error": "In our r²SCAN tests, work functions were 0.2 eV too low on average and up to 0.7 (37 faces of 16 crystals), and five elements' mean surface energies within 21% of measurement; compounds' are untested."}, "notes": ["The surface stress is rough: in our test on one face of a metal, it went from 0.8 to 1.9 N/m with the mesh and the thickness.", "The cut breaks 10.3 In–Te (3.02 Å) bonds per nm², for the two new faces together.", "The slab is bare and stoichiometric. A learned potential (PET-OMat) chose its cut and starting positions, from which r²SCAN+rVV10 relaxed it. A reconstruction may have been missed, and no other thickness was tried.", "The values leave out spin–orbit coupling."], "values": {"surface_energy_J_per_m2": 0.45, "work_function_eV": 4.34, "tensile_surface_stress_averaged_over_directions_N_per_m": 1.2, "outer_atoms_move_out_from_slab_middle_A": {"Te": 0.16}}, "structure": {"cell": {"a": 4.398, "c": 18.487}, "sites": [["Bi", "2a", 0, 0, 0], ["In", "2b", 0, 0, 0.5], ["In", "4e", 0, 0, 0.1661], ["Te", "4e", 0, 0, 0.3294]], "relaxed_in": "r²SCAN+rVV10", "starting_structure": "a calculated one from the Alexandria database", "slab": {"atoms": 12, "thickness_A": 18.5, "surface_cell": {"a": 4.4, "b": 4.4, "gamma": 90.0}}}, "ground_state": {"method": "r²SCAN+rVV10", "program": "dft", "energy_above_hull_meV_per_atom": 30, "magnetic_order": "none"}, "run_times": {"this_property": ["The learned potential PET-OMat, first guess at the structure, which DFT may not use (6 atoms): 8 s on 4 vCPUs (Intel Xeon).", "The learned potential PET-OMat, screening and relaxations of candidate slabs, 3 runs (at most 112 atoms): from 36 s (1 face) to 5.2 min (13 faces) on 16 vCPUs (AMD EPYC), summing to 6.8 min.", "r²SCAN+rVV10 relaxation in a fixed cell (12 atoms, 81 k-points, cell with vacuum, 4 steps): 6 s on 16 vCPUs (AMD EPYC).", "r²SCAN+rVV10 single point, 3 runs: from 25 s (12 atoms, 169 k-points, cell with vacuum) to 1.9 min (6 atoms, 1,701 k-points) on 4 vCPUs (Intel Xeon), summing to 2.9 min.", "r²SCAN+rVV10 relaxation in a fixed cell, 4 runs (cell with vacuum): from 41 s (30 atoms, 36 k-points, 4 steps) to 6.0 min (48 atoms, 20 k-points, 7 steps) on 16 vCPUs (Intel Xeon), summing to 11 min.", "r²SCAN+rVV10 single point, 6 runs: from 36 s (6 atoms, 1,248 k-points) to 3.5 min (48 atoms, 42 k-points, cell with vacuum) on 16 vCPUs (Intel Xeon), summing to 13 min.", "Together these used 8.5 vCPU-hours.", "These runs were for 5 cuts of its faces together."]}}